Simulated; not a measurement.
{"material": "amorphous Ge₄₀Te₆₀", "nominal_atomic_percent": {"Ge": 40.0, "Te": 60.0}, "how_its_cells_were_made": "A learned potential (a NEP) cooled 6 melts of about 100 atoms (starting temperature 1200 K) at 0.7 to 2.1 K/ps, under 0.3 GPa, and another, PET-MAD, annealed them. VASP, in r²SCAN+rVV10 without spin, then relaxed each glass's atoms and volume at 0 K. The melts were cooled under a load, which was chosen to bring six trial glasses near their measured densities. So fast a quench leaves more disorder than a real glass has, and the composition may really crystallise or unmix.", "cell": "Number 4 of 6. One cell's values scatter about the glass's.", "atoms_in_the_cell": {"Ge": 40, "Te": 60}, "structure": {"method": "A learned potential's quench, last relaxed in r²SCAN+rVV10 by our DFT code.", "cubic_cell_side_angstrom": 14.705, "positions_angstrom": {"Ge": [[1.25, 5.26, 3.13], [13.42, 6.33, 8.19], [10.93, 11.56, 13.77], [10.61, 0.17, 4.73], [12.22, 5.68, 4.43], [1.11, 12.7, 8.93], [6.18, 12.22, 11.56], [10.43, 6.49, 13.35], [10.04, 7.66, 6.98], [9.25, 11.02, 10.17], [8.62, 5.53, 9.66], [8.29, 8.17, 1.46], [7.22, 12.77, 4.2], [6.33, 0.49, 1.59], [7.94, 2.94, 5.39], [12.76, 9.55, 5.56], [4.83, 13.22, 4.6], [4.84, 8.1, 9.8], [1.33, 8.95, 12.94], [12.93, 6.11, 12.23], [8.87, 1.08, 10.89], [7.36, 8.28, 11.92], [4.64, 2.72, 13.45], [12.69, 12.42, 2.6], [12.11, 2.58, 2.83], [6.56, 8.77, 4.7], [3.69, 12.48, 8.73], [1.62, 6.21, 9.95], [2.71, 12.79, 12.59], [14.36, 13.46, 5.88], [0.72, 3.35, 14.13], [2.98, 5.58, 12.0], [14.24, 14.6, 13.78], [6.3, 4.21, 2.52], [11.78, 14.23, 11.06], [5.44, 4.68, 7.8], [3.82, 7.84, 1.33], [14.57, 1.99, 3.17], [2.85, 1.59, 6.24], [11.93, 8.87, 1.79]], "Te": [[7.57, 3.02, 8.09], [8.17, 0.06, 5.74], [13.63, 6.19, 2.17], [11.25, 9.7, 7.95], [9.83, 3.93, 11.86], [0.59, 0.52, 7.6], [5.93, 9.44, 2.08], [10.68, 7.93, 4.35], [10.35, 11.06, 1.91], [14.1, 7.76, 10.37], [3.01, 7.1, 3.83], [7.62, 6.61, 14.08], [3.84, 8.16, 12.34], [9.85, 7.72, 10.97], [2.23, 10.12, 0.59], [6.42, 2.86, 11.61], [14.32, 0.23, 11.2], [7.86, 13.42, 9.8], [11.82, 12.82, 5.8], [2.29, 2.46, 12.22], [3.09, 11.44, 4.01], [1.0, 11.19, 11.43], [3.43, 2.89, 8.54], [8.09, 2.44, 1.8], [5.83, 5.47, 10.59], [13.49, 12.25, 14.61], [8.26, 10.8, 5.42], [14.13, 9.96, 2.97], [4.57, 4.79, 0.53], [1.97, 14.28, 14.64], [7.97, 6.13, 3.33], [13.08, 2.18, 14.41], [3.81, 14.27, 10.72], [1.96, 2.99, 1.75], [14.32, 7.35, 5.96], [4.11, 0.35, 2.93], [12.11, 9.01, 13.77], [4.8, 14.28, 7.03], [5.61, 0.29, 13.81], [0.31, 4.31, 8.68], [5.3, 3.47, 4.85], [12.39, 3.89, 10.75], [2.78, 7.69, 8.13], [5.65, 10.68, 9.32], [10.97, 0.28, 2.13], [11.82, 11.63, 10.88], [0.36, 11.12, 6.84], [11.59, 2.41, 5.48], [10.89, 0.84, 9.05], [8.17, 10.73, 12.79], [0.65, 14.12, 3.54], [7.56, 7.3, 7.6], [7.67, 12.97, 1.66], [10.99, 5.35, 7.92], [10.47, 4.72, 2.19], [4.22, 9.65, 5.77], [4.47, 11.4, 13.96], [10.27, 0.12, 13.09], [0.59, 3.64, 5.15], [0.67, 5.96, 13.67]]}}, "density": {"method": "The volume that VASP's r²SCAN+rVV10 gave after the learned potential's quench.", "known_error": "It was about 4% under the measured density in 32 chalcogenide glasses and films.", "g_per_cm3": 5.52}, "thermal_conductivity": {"method": "Calculated by the harmonic theory of Allen and Feldman, in r²SCAN+rVV10 without spin, by our plane-wave PAW DFT code. That relaxed the cell's atoms again at its volume, to 0.003 eV/Å, and found its force constants by perturbation theory, at 300 eV and Γ. They were interpolated to 4×4×4 wavevectors. The long-ranged forces of the Born charges are left out in this cell, where the filled and empty levels at that k-point, which may be a defect's, lie within 0.5 eV, and the levels there are smeared by 0.05 eV. A mode's diffusivity sums its couplings to the others by the heat flux, and we gave that sum's delta function a Gaussian's standard deviation of 0.3 meV, which is four spacings of the lower half of the modes. The modes have Bose–Einstein statistics, and the structure is frozen at every temperature. Anharmonicity, the long free paths of sound waves, any electrons' heat and a film's interfaces are left out.", "known_error": "It usually reads low, and it failed its check on changes. For about 35 chalcogenide glasses and films at room temperature, it gave a median of about 0.75 of the measured value, and 0.6 to 1.15 for eight in ten. Most bulk selenides read about 0.7, as did Ge₂Sb₂Te₅, the best-measured film, while one laboratory's films and two Te-rich glasses mostly read high. It followed the changes among bulk Ge–Ga–Se glasses, but among like tellurides it did worse than assuming none. Other temperatures are unchecked, and many such glasses soften or crystallise below 600 K.", "at_300_k_w_per_m_k": 0.169, "along_x_y_and_z_at_300_k_w_per_m_k": [0.17, 0.188, 0.149], "by_temperature_w_per_m_k": {"100 K": 0.159, "150 K": 0.165, "200 K": 0.167, "250 K": 0.168, "300 K": 0.169, "400 K": 0.17, "500 K": 0.17, "600 K": 0.17}}, "notes_on_the_results": {"remarks": ["5 of the 6 melts showed Bragg peaks at first, and ended amorphous only when cooled again, faster."]}, "run_times": ["r²SCAN+rVV10 relaxation, perturbation theory and Allen–Feldman sums in our DFT code (100 atoms): 1,229 s on 16 vCPUs (AMD EPYC)."]}